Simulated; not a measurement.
{"material": "amorphous SiO₂/largely crystalline HfO₂ with an oxide layer of 50% Sm and 50% Sr", "family": "dipole layers between amorphous silica and largely crystalline hafnia", "design": {"dopant": "Sm", "codopant": "Sr", "share": 50}, "added_cations_1e14_per_cm2": {"Sm": 3.63, "Sr": 3.63}, "method": "Learned potentials made this structure. NEP89 quenched the two films, and PET-MAD relaxed them, and then, with every mass set to 25 u, melted the middle of the stack at 5000 K, held it at 3200 K for 4.5 ps, cooled it to 1400 K in 9 ps and then to 100 K, and relaxed it. r²SCAN in our DFT code at 500 eV (PAW, Γ point, dipole correction) then relaxed it for up to 12 steps, towards 0.12 eV/Å. Atoms tagged 0 stayed where the potentials put them, and those tagged 2 moved as one body. The undoped stacks' and crystalline oxides' values were calculated beforehand in our DFT code, with the same PAW files. A threshold shift is the vacuum step of a blank, which is the same stack with a layer of HfO₂, less this stack's. The learned potential is poor for open 4f shells, so it melted Y in place of Sm, and only the DFT relaxation tells the two apart. There Sm is trivalent, with its 4f electrons held in the core, so their levels are left out of the gap.", "check_against_measurements": "This method missed its check: for six elements, differences between mean shifts were 0.32 V off, where 0.25 was allowed and predicting no change gives 0.44. That supports a large change's direction, and not its size. The other quantities are unchecked. No measured shift was compared for Sm. Measured with Sr alone, in other stacks: the most negative of five caps of unknown dose (Kirsch et al., Applied Physics Letters, 2008), whose shifts were 0.25 to 0.6 V in size (Sivasubramani et al., VLSI Symposium 2007).", "limits": "There is no silicon channel, gate metal or fixed charge, and the layer was put at the interface by hand. The potentials have no explicit long-range electrostatics. PET-MAD's energies favour large dipoles more than r²SCAN's do, so it probably exaggerates differences between layers. The slab's free faces can set its gap. The melt's height is fixed by an assumed volume for each oxide, which the added thickness mostly repeats.", "note": "This is one small glass. Its step scatters from glass to glass by 0.6 to 1.2 V, depending on the layer, so only the mean of many is a prediction. A state's shares are as our DFT code divides it among the atoms, and another division would give other shares.", "caution": "Some of these results are doubtful; see the notes after them.", "zero_of_the_shifts": "The blank only adds HfO₂ to HfO₂, which should shift nothing, yet its vacuum step lies 0.26 ± 0.05 V from that of the stack with no layer, for an unknown cause. So the zero of these shifts is unsure by about that much, and those from the blank were mostly more negative than the measured ones.", "threshold_shift_of_all_cells_V": {"mean": -0.923, "standard_error": 0.067, "cells": 128, "mean_from_the_stack_with_no_layer": -0.659}, "r2SCAN": {"vacuum_step_hafnia_less_silica_eV": -0.57, "slab_gap_eV": 3.912, "highest_filled_state_shares": {"O": 0.94, "Si": 0.0, "Hf": 0.03, "Sr": 0.01, "Sm": 0.02}, "lowest_empty_state_shares": {"O": 0.4, "Si": 0.0, "Hf": 0.6, "Sr": 0.0, "Sm": 0.0}, "threshold_shift_V": -0.955, "largest_force_left_eV_per_angstrom": 0.072, "dopants": {"Sm": {"effective_coordination_number": 4.93, "oxygen_bond_angstrom": 2.28, "share_of_its_oxygens_on_Si": 0.65, "share_of_its_oxygens_on_Hf": 0.45}, "Sr": {"effective_coordination_number": 5.12, "oxygen_bond_angstrom": 2.52, "share_of_its_oxygens_on_Si": 0.72, "share_of_its_oxygens_on_Hf": 0.39}}, "Si_O_Si_bridges": 38, "oxygens_on_one_Si": 20, "O_O_bonds": 0}, "structure_from_the_learned_potentials": {"cell_angstrom": [10.5, 10.5, 29.0], "elements": "O Si Si O O O Si O O O O Si O Si Si O Si Si O O O Si Si O O O O O O O O O Si O O O Si Si O O O Si O O O O Si O Si O Si O O O O Si O O Si Si O O Si Si O O Si O Si O O O Hf O O Hf O O Hf O O O Hf Hf Hf O O Hf O O Hf O O Hf O O O Hf O O O O O O Hf Hf O O O O O O O O O O O Hf Hf O O O O O O Hf Hf O O Hf O O Hf Hf Hf O O O O Hf O Hf Hf Hf Sr Sm O O O Sr Sr O O O O O Sm O Sr Sm O Sm", "tags": "110111100111101011111011101101111001010000000011000001100111110010010000122122112221122122111222111111122111211212221221112122122211222221111221111111111111111111", "positions_angstrom": [[1.49, 2.676, 9.685], [1.523, 8.022, 9.329], [0.545, 3.571, 8.728], [2.165, 5.034, 15.147], [10.28, 4.586, 9.851], [7.302, 3.307, 12.619], [4.48, 0.777, 11.576], [4.433, 6.752, 5.141], [5.133, 9.379, 5.637], [7.26, 7.867, 11.833], [4.833, 5.51, 9.399], [0.03, 6.007, 10.764], [0.804, 3.249, 16.65], [8.955, 9.348, 6.778], [3.634, 5.85, 14.963], [5.259, 4.156, 5.197], [8.516, 7.261, 12.898], [7.721, 8.113, 10.286], [7.54, 6.53, 13.95], [4.849, 10.456, 10.239], [5.398, 4.883, 12.124], [8.358, 6.497, 8.031], [1.871, 10.199, 16.568], [5.282, 2.195, 11.454], [2.876, 1.099, 11.47], [4.256, 7.725, 7.578], [8.29, 6.734, 9.645], [9.356, 8.514, 13.42], [6.817, 6.023, 7.955], [4.773, 10.322, 12.826], [5.628, 1.065, 18.222], [6.506, 8.706, 9.389], [6.04, 10.279, 9.222], [9.848, 2.943, 7.754], [9.446, 10.3, 7.992], [0.754, 9.034, 16.867], [4.066, 5.213, 5.575], [1.996, 2.48, 11.286], [5.896, 3.523, 7.607], [5.955, 1.586, 5.682], [10.474, 4.151, 5.464], [6.244, 3.152, 6.062], [1.408, 8.662, 7.815], [2.59, 8.597, 5.574], [10.284, 9.016, 5.852], [8.441, 7.936, 7.352], [6.122, 3.592, 11.536], [9.848, 1.049, 10.401], [6.064, 0.06, 6.296], [7.864, 3.404, 5.875], [1.165, 8.214, 6.282], [2.559, 4.74, 5.128], [1.379, 4.453, 7.631], [7.392, 0.652, 9.47], [4.171, 1.643, 16.123], [1.242, 4.994, 6.079], [0.971, 6.608, 6.11], [2.683, 6.752, 9.355], [1.471, 4.754, 16.631], [8.953, 0.126, 9.513], [8.922, 9.191, 10.333], [6.758, 3.975, 10.003], [9.262, 3.897, 6.539], [3.867, 6.323, 8.368], [1.824, 8.993, 10.503], [5.434, 0.229, 7.795], [4.122, 8.143, 5.98], [0.188, 7.103, 9.555], [6.134, 4.733, 8.669], [9.126, 5.378, 7.181], [7.634, 10.082, 6.138], [3.843, 5.244, 7.174], [0.126, 2.359, 18.405], [5.574, 7.708, 22.056], [5.572, 10.432, 21.862], [9.0, 10.262, 19.665], [9.073, 7.708, 22.054], [7.325, 5.222, 23.817], [0.174, 7.606, 18.203], [8.901, 6.415, 18.33], [9.076, 10.431, 21.863], [0.323, 2.781, 23.867], [9.073, 3.929, 23.444], [9.266, 5.061, 19.746], [5.386, 0.062, 16.376], [3.822, 5.222, 23.817], [9.071, 2.457, 22.054], [3.972, 7.782, 17.925], [3.822, 8.03, 23.869], [7.323, 2.78, 23.872], [7.365, 2.41, 17.574], [0.302, 1.169, 20.16], [7.366, 1.001, 20.203], [9.075, 9.178, 23.446], [0.324, 8.03, 23.869], [0.324, 10.473, 23.82], [3.746, 9.166, 19.564], [2.203, 5.336, 19.665], [1.791, 0.794, 17.947], [5.793, 9.028, 17.972], [7.314, 6.053, 20.219], [5.582, 6.49, 18.273], [0.61, 3.938, 19.592], [0.322, 5.223, 23.817], [2.074, 3.928, 23.444], [7.271, 7.605, 18.696], [3.897, 6.448, 20.247], [6.128, 9.127, 15.162], [7.323, 10.471, 23.82], [3.766, 1.118, 20.171], [3.711, 3.954, 19.945], [9.075, 5.182, 21.86], [3.81, 6.905, 16.152], [2.074, 10.431, 21.862], [5.574, 5.182, 21.861], [5.574, 2.457, 22.057], [4.664, 4.62, 14.952], [5.574, 3.929, 23.444], [7.323, 6.593, 22.344], [0.488, 5.933, 17.03], [8.832, 3.413, 18.698], [0.305, 6.392, 20.164], [2.074, 2.456, 22.054], [0.369, 9.141, 19.675], [3.824, 2.781, 23.87], [3.823, 1.342, 22.345], [5.399, 5.077, 19.766], [7.324, 8.03, 23.871], [2.072, 5.182, 21.861], [2.074, 9.178, 23.445], [5.929, 3.606, 18.513], [7.274, 8.96, 20.134], [0.322, 6.592, 22.343], [5.574, 9.178, 23.446], [0.322, 1.342, 22.344], [2.073, 7.708, 22.053], [3.823, 10.472, 23.82], [2.164, 7.168, 18.557], [7.554, 3.604, 16.098], [2.078, 10.263, 19.803], [1.456, 0.407, 15.202], [7.322, 1.342, 22.346], [3.823, 6.593, 22.343], [5.588, 10.284, 19.752], [2.563, 2.483, 14.508], [5.487, 8.342, 13.436], [7.177, 0.904, 16.178], [8.8, 8.862, 18.049], [9.154, 1.021, 18.007], [9.293, 3.033, 11.505], [0.593, 10.082, 12.129], [3.377, 9.54, 16.783], [2.929, 3.677, 11.748], [9.315, 6.189, 11.893], [0.834, 2.238, 12.383], [2.672, 4.553, 17.745], [6.711, 4.531, 14.405], [1.321, 5.922, 11.65], [8.95, 9.8, 15.748], [3.951, 2.531, 18.247], [3.816, 6.735, 13.558], [3.424, 5.695, 11.561]]}, "structure_after_r2SCAN": {"cell_angstrom": [10.5, 10.5, 29.0], "elements": "O Si Si O O O Si O O O O Si O Si Si O Si Si O O O Si Si O O O O O O O O O Si O O O Si Si O O O Si O O O O Si O Si O Si O O O O Si O O Si Si O O Si Si O O Si O Si O O O Hf O O Hf O O Hf O O O Hf Hf Hf O O Hf O O Hf O O Hf O O O Hf O O O O O O Hf Hf O O O O O O O O O O O Hf Hf O O O O O O Hf Hf O O Hf O O Hf Hf Hf O O O O Hf O Hf Hf Hf Sr Sm O O O Sr Sr O O O O O Sm O Sr Sm O Sm", "tags": "110111100111101011111011101101111001010000000011000001100111110010010000122122112221122122111222111111122111211212221221112122122211222221111221111111111111111111", "positions_angstrom": [[1.539, 2.718, 9.649], [1.523, 8.023, 9.327], [0.545, 3.571, 8.728], [2.15, 5.485, 14.863], [10.223, 4.579, 9.812], [7.327, 3.264, 12.575], [4.507, 0.835, 11.537], [4.433, 6.752, 5.141], [5.133, 9.379, 5.637], [7.302, 7.961, 11.762], [4.836, 5.513, 9.388], [-0.002, 5.988, 10.747], [0.85, 3.685, 16.361], [8.955, 9.348, 6.778], [3.657, 6.207, 14.82], [5.259, 4.156, 5.197], [8.564, 7.417, 12.844], [7.766, 8.137, 10.216], [7.557, 6.781, 13.928], [4.958, 10.35, 10.33], [5.448, 4.869, 12.102], [8.358, 6.497, 8.031], [1.889, 10.591, 16.244], [5.315, 2.221, 11.285], [2.914, 1.097, 11.276], [4.256, 7.725, 7.578], [8.312, 6.722, 9.64], [9.414, 8.687, 13.3], [6.817, 6.023, 7.955], [4.752, 10.55, 12.907], [5.588, 1.476, 17.878], [6.56, 8.698, 9.291], [6.074, 10.266, 9.21], [9.848, 2.943, 7.754], [9.446, 10.3, 7.992], [0.74, 9.462, 16.531], [4.066, 5.213, 5.575], [2.058, 2.495, 11.22], [5.896, 3.523, 7.607], [5.955, 1.586, 5.682], [10.474, 4.151, 5.464], [6.244, 3.152, 6.062], [1.408, 8.662, 7.815], [2.59, 8.597, 5.574], [10.284, 9.016, 5.852], [8.441, 7.936, 7.352], [6.17, 3.587, 11.49], [9.882, 1.081, 10.381], [6.064, 0.06, 6.296], [7.864, 3.404, 5.875], [1.165, 8.214, 6.282], [2.559, 4.74, 5.128], [1.379, 4.453, 7.631], [7.413, 0.653, 9.468], [4.206, 2.036, 15.722], [1.242, 4.994, 6.079], [0.971, 6.608, 6.11], [2.66, 6.737, 9.314], [1.444, 5.218, 16.335], [8.984, 0.144, 9.511], [8.976, 9.189, 10.268], [6.808, 4.01, 9.979], [9.262, 3.897, 6.539], [3.867, 6.323, 8.368], [1.879, 8.939, 10.531], [5.434, 0.229, 7.795], [4.122, 8.143, 5.98], [0.204, 7.095, 9.562], [6.134, 4.733, 8.669], [9.126, 5.378, 7.181], [7.634, 10.082, 6.138], [3.843, 5.244, 7.174], [0.12, 2.82, 18.119], [5.585, 8.222, 21.714], [5.584, 10.945, 21.52], [9.005, 10.695, 19.35], [9.084, 8.222, 21.712], [7.336, 5.736, 23.475], [0.152, 8.058, 17.871], [8.88, 6.843, 17.983], [9.087, 10.945, 21.52], [0.334, 3.295, 23.525], [9.084, 4.443, 23.102], [9.266, 5.535, 19.424], [5.414, 0.482, 16.048], [3.834, 5.736, 23.475], [9.083, 2.971, 21.712], [3.994, 8.205, 17.699], [3.834, 8.544, 23.527], [7.334, 3.294, 23.53], [7.389, 2.739, 17.456], [0.355, 1.668, 19.835], [7.367, 1.508, 19.807], [9.086, 9.692, 23.104], [0.335, 8.544, 23.526], [0.335, 10.987, 23.477], [3.739, 9.642, 19.285], [2.2, 5.846, 19.339], [1.79, 1.217, 17.586], [5.77, 9.459, 17.714], [7.322, 6.558, 19.895], [5.616, 6.901, 17.922], [0.639, 4.452, 19.21], [0.334, 5.737, 23.475], [2.085, 4.442, 23.101], [7.269, 8.056, 18.369], [3.929, 6.979, 19.858], [6.39, 9.462, 15.069], [7.334, 10.985, 23.477], [3.76, 1.6, 19.837], [3.706, 4.48, 19.632], [9.086, 5.696, 21.517], [3.865, 7.409, 15.853], [2.085, 10.945, 21.52], [5.585, 5.696, 21.519], [5.585, 2.971, 21.714], [4.652, 4.964, 14.981], [5.585, 4.443, 23.102], [7.334, 7.107, 22.001], [0.452, 6.4, 16.683], [8.848, 3.794, 18.564], [0.292, 6.886, 19.83], [2.085, 2.97, 21.712], [0.369, 9.626, 19.35], [3.835, 3.295, 23.528], [3.834, 1.856, 22.003], [5.418, 5.534, 19.44], [7.335, 8.544, 23.529], [2.084, 5.696, 21.518], [2.085, 9.692, 23.102], [5.953, 4.014, 18.283], [7.291, 9.44, 19.812], [0.334, 7.106, 22.001], [5.586, 9.692, 23.104], [0.333, 1.856, 22.002], [2.084, 8.222, 21.71], [3.834, 10.986, 23.478], [2.134, 7.672, 18.234], [7.764, 3.982, 16.059], [2.078, 10.738, 19.474], [1.525, 0.717, 14.823], [7.334, 1.856, 22.003], [3.834, 7.107, 22.001], [5.57, 10.738, 19.434], [2.493, 2.89, 14.287], [5.583, 8.508, 13.412], [7.172, 1.37, 15.904], [8.805, 9.306, 17.746], [9.184, 1.439, 17.702], [9.347, 3.04, 11.528], [0.79, 10.158, 12.229], [3.391, 9.953, 16.51], [3.022, 3.639, 11.757], [9.326, 6.279, 11.897], [0.905, 2.263, 12.317], [2.674, 5.112, 17.419], [6.734, 4.702, 14.328], [1.269, 5.724, 11.622], [8.854, 10.198, 15.453], [3.896, 3.006, 17.875], [3.859, 6.95, 13.357], [3.444, 5.759, 11.495]]}, "notes_on_the_results": {"known_limit": "Where our DFT code holds a lanthanide's 4f shell in the core, it uses pslibrary's PAW files with an added f projector. That projector was set by agreement with VASP, so a repeat in VASP isn't wholly independent. "}, "run_times": ["melt and quench of 2 cells with the learned potential PET-MAD, 64 runs (162 atoms): 2,085 to 5,682 s each on 4 vCPUs (AMD EPYC, Intel Xeon).", "r²SCAN relaxation in our DFT code, 128 runs (162 atoms): 158 to 825 s each on 16 vCPUs (AMD EPYC, Intel Xeon).", "HSE06 single point in our DFT code, 4 runs (162 atoms): 717 to 1,024 s each on 16 vCPUs (Intel Xeon)."]}